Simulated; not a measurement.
{"formula": "Ag2MnAsSe4", "space_group": "I-4", "property": "magnetic moments under pressure", "method": {"name": "r²SCAN+rVV10, from cells of slightly less and more volume with the shape and atoms relaxed, at 0 K", "program": "dft", "known_error": "In our tests of r²SCAN on three strongly magnetic metals, the net moment's fall with pressure was within 12% of the measured one in two of them, but three times too small in YFe₂, and in 29 crystals whose d ln m/d ln V was 1 or more, another meta-GGA found no magnetic order in half, and typically differed by a factor of two in the rest."}, "notes": ["The remaining notes are on the crystal's structure and ground state.", "r²SCAN+rVV10 can give a metal moments that are too large, or that the real one lacks, and can choose the wrong order."], "caution": "Some of these results are doubtful; see the notes after them.", "structure": {"cell": {"a": 6.029, "c": 11.267}, "sites": [["Ag", "2a", 0, 0, 0], ["Ag", "2c", 0, 0.5, 0.25], ["Mn", "2b", 0, 0, 0.5], ["As", "2d", 0, 0.5, 0.75], ["Se", "8g", 0.2288, 0.2511, 0.6235]], "relaxed_in": "r²SCAN+rVV10", "starting_structure": "a calculated one from the Alexandria database"}, "values": {"log_moment_slope_with_log_volume": 0.44, "hydrostatic_bulk_modulus_GPa": 52.7}, "ground_state": {"method": "r²SCAN+rVV10", "program": "dft", "energy_above_hull_meV_per_atom": 103, "magnetic_order": "ferromagnetic"}, "notes_on_the_results": {"notes": ["With 2% less and more volume (steps of 0.02 in ln V), and the shape and atoms relaxed, in the same magnetic order, the pressure changes by +1.10 and −1.01 GPa, which is a bulk modulus of 52.7 GPa. Each 1% of volume changes a by 0.21% and c by 0.58%.", "The integral of the spin density's size, which is 0.66 μB per atom, changes by −0.90% when squeezed and by +0.88% when stretched, so d ln m/d ln V is 0.44. The net moment changes by +0.002 and −0.001 μB per formula unit.", "Its elastic constants didn't settle whether the structure is mechanically stable, and these results are for it with its symmetry kept.", "The remaining notes are on the crystal's structure and ground state.", "The Mn ions lie on a symmetry axis and, by a rough count from the net moment, may have their d level partly filled, and no run started from a Jahn–Teller distortion that alternates from ion to ion. So r²SCAN+rVV10 could have missed a gap that needs such a distortion, or an order of the orbitals or charges.", "The ground state's bands, in r²SCAN+rVV10, touch or overlap only slightly, and that functional can close a real gap."]}, "run_times": {"this_property": ["r²SCAN+rVV10 relaxation in a fixed cell, 7 runs (8 atoms, 432 k-points, spin-polarised): from 16 s (1 step) to 39 s (2 steps) on 16 vCPUs, summing to 3.0 min."]}}